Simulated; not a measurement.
{"formula": "Sr4YSe5", "space_group": "I4/m", "property": "Bader charges", "method": {"name": "r²SCAN+rVV10, with Bader's analysis of the density", "program": "our DFT code", "known_error": "In our tests on over 100 crystals, our DFT code's and VASP's mean charges of an element differed by 0.01 e in the median, and by about 0.3 e at most, in perchlorates, where our DFT code's match a calculation with all the electrons."}, "notes": ["A Bader charge is not an oxidation state: in a salt it's usually smaller, and in an alloy it also counts how the atoms share the space.", "Our own script averages the atoms' charges, and gives any maximum of the density on a bond between two like atoms of a non-metal or metalloid to those atoms.", "Electrons between the atoms, as in an electride, count as an atom's unless the density has a maximum there."], "values": {"mean_charges_e": {"Sr": 1.45, "Y": 1.86, "Se": -1.53}, "mean_basin_volumes_Å3": {"Sr": 19.1, "Y": 16.9, "Se": 38.4}}, "structure": {"cell": {"a": 9.666, "c": 6.117}, "sites": [["Sr", "8h", 0.1997, 0.4036, 0], ["Y", "2a", 0, 0, 0], ["Se", "2b", 0, 0, 0.5], ["Se", "8h", 0.0959, 0.7132, 0]], "relaxed_in": "r²SCAN+rVV10", "starting_structure": "a calculated one from the Alexandria database"}, "ground_state": {"method": "r²SCAN+rVV10", "program": "our DFT code", "energy_above_hull_meV_per_atom": 36, "magnetic_order": "none"}, "run_times": {"this_property": ["Our DFT code, r²SCAN+rVV10 single point with Bader charges (10 atoms, 320 k-points): 14 s on 16 vCPUs (AMD EPYC)."]}}